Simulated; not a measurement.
{"formula": "NaGaSiO4", "space_group": "P6_3", "property": "Bader charges", "method": {"name": "r²SCAN, with Bader's analysis of the density", "program": "our DFT code", "known_error": "In our tests on over 100 crystals, our DFT code's and VASP's mean charges of an element differed by 0.01 e in the median, and by about 0.3 e at most, in perchlorates, where our DFT code's match a calculation with all the electrons."}, "notes": ["A Bader charge is not an oxidation state: in a salt it's usually smaller, and in an alloy it also counts how the atoms share the space.", "Our own script averages the atoms' charges, and gives any maximum of the density on a bond between two like atoms of a non-metal or metalloid to those atoms.", "The remaining notes are on the crystal's structure and ground state.", "The gap in r²SCAN is typically 20 to 30% too narrow, by our tests."], "values": {"mean_charges_e": {"Na": 0.9, "Ga": 1.99, "Si": 3.32, "O": -1.55}, "mean_basin_volumes_Å3": {"Na": 9.0, "Ga": 8.7, "Si": 2.8, "O": 17.5}}, "structure": {"cell": {"a": 8.723, "c": 8.241}, "sites": [["Na", "2a", 0, 0, 0], ["Na", "2b", "1/3", "2/3", 0.0095], ["Na", "2b", "1/3", "2/3", 0.5866], ["Ga", "6c", 0.0288, 0.343, 0.3234], ["Si", "6c", 0.0257, 0.342, 0.7085], ["O", "6c", 0.0881, 0.5345, 0.7914], ["O", "6c", 0.1048, 0.2376, 0.8111], ["O", "6c", 0.1171, 0.3811, 0.5296], ["O", "6c", 0.1885, 0.7785, 0.1921]], "relaxed_in": "r²SCAN", "starting_structure": "a calculated one from the Materials Project"}, "ground_state": {"method": "r²SCAN", "program": "our DFT code", "energy_above_hull_meV_per_atom": 0, "magnetic_order": "none"}, "run_times": {"this_property": ["Our DFT code, r²SCAN single point with Bader charges (42 atoms, 5×5×5 k-mesh): 32 s on 16 vCPUs (AMD EPYC)."]}}